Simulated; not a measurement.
{"formula": "Dy4O4Se3", "space_group": "Amm2", "property": "band gap", "method": {"name": "HSE06, without phonons or spin–orbit coupling", "program": "our DFT code", "known_error": "In our tests on six semiconductors with 4f electrons in the core, HSE06's gap was narrower than the measured one, mostly an edge of absorption, by 0.35 eV on average and by up to 0.6."}, "notes": ["Real 4f levels can lie within the gap, and absorb light below it.", "Coordinates of k are in the reciprocal axes of the conventional cell.", "The remaining notes are on the crystal's structure and ground state.", "Dy is calculated as trivalent, with its 4f electrons held in the core, so their moment and levels are left out. Its PAW file is pslibrary's, regenerated with an added f projector that was set by agreement with VASP."], "values": {"band_gap_eV": 2.0, "gap_type": "direct", "valence_top_at": "zone-boundary point k = (0.5, 0, 0)", "conduction_bottom_at": "zone-boundary point k = (0.5, 0, 0)", "least_direct_gap_eV": 2.0}, "measured": ["Measured on Dy4O4Se3 (Cmcm): band gap 1.32 eV (powder, diffuse reflectance)."], "structure": {"cell": {"a": 8.277, "b": 3.834, "c": 12.394}, "sites": [["Dy", "2a", 0, 0, 0], ["Dy", "2b", 0.5, 0, 0.0161], ["Dy", "4c", 0.2376, 0, 0.6768], ["O", "2a", 0, 0, 0.5865], ["O", "2b", 0.5, 0, 0.6131], ["O", "4c", 0.2448, 0, 0.0822], ["Se", "2a", 0, 0, 0.3103], ["Se", "4c", 0.3516, 0, 0.3512]], "relaxed_in": "r²SCAN", "starting_structure": "a calculated one from the Alexandria database"}, "ground_state": {"method": "r²SCAN", "program": "our DFT code", "energy_above_hull_meV_per_atom": 1, "band_gap_eV": 1.52, "magnetic_order_without_4f_moments": "none"}, "run_times": {"this_property": ["Our DFT code, HSE06 single point with band energies (11 atoms, 48 k-points, bands at 4 k-points): 1.9 min on 16 vCPUs (Intel Xeon)."]}}